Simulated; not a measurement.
{"formula": "Cu2CdSiS4", "space_group": "Pmn2_1", "property": "an insulator's quasiparticle gap, with spin–orbit coupling", "method": {"name": "G₀W₀ with spin–orbit coupling, starting from the crystal as relaxed in r²SCAN", "program": "dft", "run_in": "G₀W₀ with spin–orbit coupling", "as_run": ["G₀W₀ from r²SCAN, by the DFT code, on the structure that r²SCAN relaxed in the DFT code, with the screening's full dependence on frequency and without phonons. Each band edge is then moved as spin–orbit coupling moves it in r²SCAN."], "by_quantity": ["band gap, least direct gap: G₀W₀ from r²SCAN, plus r²SCAN's shift by spin–orbit coupling"], "in_general": "One step of many-body perturbation theory corrects the band edges, usually r²SCAN's. With elements beyond Ni, each then moves as spin–orbit coupling moves it in r²SCAN. Excitons and phonons are left out. On 23 heavy-atom crystals it missed measured gaps by 0.2 eV on average and 0.9 at worst, mostly too wide. Beyond those, CsF's was 0.8 too narrow. Those tests extrapolated the basis, where this calculation takes the DFT code's correction for it, and their errors needn't hold where compact d or f levels form a band edge. The DFT code calculates the quasiparticle levels, and r²SCAN's with and without the coupling. Our own scripts extrapolate the first in k-points, apply the DFT code's correction for the incomplete basis, interpolate them onto the crystal's denser bands, and add the coupling's effect.", "caveats": ["No parameter was fitted to measurement, but r²SCAN is G₀W₀'s usual start here because it came nearest to measured gaps in tests, which may have included this crystal."]}, "notes": ["G₀W₀ from r²SCAN, by the DFT code, on the structure that r²SCAN relaxed in the DFT code, with the screening's full dependence on frequency and without phonons. Each band edge is then moved as spin–orbit coupling moves it in r²SCAN."], "caution": "Some of these results are doubtful; see the notes after them.", "structure": {"cell": {"a": 7.611, "b": 6.44, "c": 6.239}, "sites": [["Cu", "4b", 0.2484, 0.1752, 0], ["Cd", "2a", 0, 0.3468, 0.4969], ["Si", "2a", 0, 0.6809, 0.9934], ["S", "2a", 0, 0.359, 0.9042], ["S", "2a", 0, 0.7086, 0.3361], ["S", "4b", 0.2238, 0.8405, 0.8653]], "relaxed_in": "r²SCAN", "starting_structure": "a calculated one from the Materials Project"}, "values": {"band_gap_by_G₀W₀_plus_r²SCAN's_shift_by_spin–orbit_coupling_in_eV": 2.34, "least_direct_gap_by_G₀W₀_plus_r²SCAN's_shift_by_spin–orbit_coupling_in_eV": 2.34, "excess_of_the_least_direct_gap_over_the_band_gap_by_G₀W₀_plus_r²SCAN's_shift_by_spin–orbit_coupling_in_eV": 0}, "notes_on_the_results": {"notes": ["Band gap in G₀W₀, with spin–orbit coupling: 2.34 eV, direct, at Γ. Without the coupling the band gap is 2.35 eV. The steps and the error that follow are of that gap.", "In r²SCAN, G₀W₀'s two edge states lie 1.44 eV apart. With bare exact exchange in place of r²SCAN's exchange and correlation they would lie 11.0 eV apart, so screening takes back 8.6 eV. The quasiparticles' weights Z are 0.72 at the top and 0.80 at the bottom.", "Convergence: 32 k-points, with the screening and the empty bands cut off at 100 eV, give an unconverged 1.85 eV between the final edge states. Extrapolating the mesh, from 16 and 32 points, changes that by +0.01 eV. The DFT code's own correction for the incomplete basis, taken from two further runs on that finer mesh, one without it and one with it and with the program's own choice of bands and screening cutoff, changes those states' separation by +0.49 eV. The numerical error is about ±0.25 eV, mostly from the basis. That error's share from the basis isn't measured for this crystal, but is taken as 40% of the correction, and at least 0.25 eV.", "The compact d levels of Cu converge very slowly with the basis in GW, so where they form a band edge, the gap rests on the DFT code's correction for that basis, and may be off by a few tenths of an eV."], "on_the_method": {"caveats": ["The compact d levels of Cu converge very slowly with the basis in GW, so where they form a band edge, the gap rests on the DFT code's correction for that basis, and may be off by a few tenths of an eV.", "The numerical error is about ±0.25 eV, mostly from the basis. That error's share from the basis isn't measured for this crystal, but is taken as 40% of the correction, and at least 0.25 eV."], "uncertainty_of_the_calculation": {"band gap": "0.25 eV"}}}, "run_times": {"this_calculation": ["G₀W₀@r²SCAN quasiparticle energies with their ground state (16 atoms, 16 k-points, 780 bands, 100 eV screening cutoff): 2.9 min on 4 vCPUs (Intel Xeon).", "G₀W₀@r²SCAN quasiparticle energies with their ground state (16 atoms, 32 k-points, 780 bands, 100 eV screening cutoff): 74 s on 16 vCPUs (AMD EPYC).", "G₀W₀@r²SCAN quasiparticle energies without the basis correction, with their ground state (16 atoms, 32 k-points, 780 bands, 100 eV screening cutoff): 2.0 min on 16 vCPUs (Intel Xeon).", "G₀W₀@r²SCAN quasiparticle energies with the basis correction, with their ground state (16 atoms, 32 k-points, 483 bands, 100 eV screening cutoff): 1.7 min on 16 vCPUs (Intel Xeon).", "r²SCAN single point with band energies (16 atoms, 36 k-points, bands at 7 k-points): 15 s on 4 vCPUs (AMD EPYC).", "r²SCAN+SOC single point with band energies (16 atoms, 36 k-points, with a search for the band edges over many further k-points): 29 s on 16 vCPUs (AMD EPYC).", "Together these used 99 vCPU-minutes."]}}